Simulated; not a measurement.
{"formula": "BaZnOS", "space_group": "P3m1", "property": "refractive index and optical absorption", "method": {"name": "r²SCAN by independent particles, moved to HSE06's gap, without excitons, local fields, phonons or spin–orbit coupling", "program": "dft", "known_error": "In our tests on 54 crystals with direct gaps over 1.2 eV, it missed the refractive index measured below the gap by 3% on average, while Abbe numbers were about a quarter too high, and absorption near the edge was often only half the measured."}, "notes": ["The onsets share the error of HSE06's gap. In our tests on 150 semiconductors to which it gave 1 to 4 eV, HSE06 missed the measured gap by 0.3 eV on average, and was up to about 1 eV too narrow in ionic ones.", "The remaining notes are on the crystal's structure and ground state.", "The gap in r²SCAN is typically 20 to 30% too narrow, by our tests."], "caution": "Some of these results are doubtful; see the notes after them.", "values": {"refractive_index_at_long_wavelengths": 2.12, "electronic_permittivity": 4.47, "refractive_index_at_589_nm": 2.19, "refractive_index_at_589_nm_by_polarisation": {"across c": 2.26, "along c": 2.05}, "birefringence_at_long_wavelengths": 0.178, "birefringence_at_589_nm": 0.217, "abbe_number": 19, "onset_of_direct_absorption_at_1_per_μm_eV": 3.57, "onset_above_band_gap_eV": 0.05, "onset_of_direct_absorption_at_10_per_μm_eV": 4.21, "direct_absorption_at_589_nm_per_μm": 0, "efficiency_of_an_ideal_solar_cell_0.5_μm_thick_by_direct_absorption_percent": 1.0}, "structure": {"cell": {"a": 4.025, "c": 6.111}, "sites": [["Ba", "1a", 0, 0, 0], ["Zn", "1b", "1/3", "2/3", 0.4648], ["O", "1b", "1/3", "2/3", 0.1555], ["S", "1c", "2/3", "1/3", 0.5975]], "relaxed_in": "r²SCAN", "starting_structure": "a calculated one from the Alexandria database"}, "ground_state": {"method": "r²SCAN", "program": "dft", "energy_above_hull_meV_per_atom": 92, "magnetic_order": "none"}, "notes_on_the_results": {"notes": ["Every transition is moved up by 0.65 eV, which makes the least direct gap 3.56 eV, as in HSE06. The band gap in HSE06 is 3.53 eV, and without phonons nothing is absorbed between the two.", "The transition across r²SCAN's least direct gap, at Γ, is allowed: its Kane energy 2|p|²/m is 7.51 eV, as a mean over polarisations (11 across c and 0.00 along c). That is summed over the 2 transitions within about 0.03 eV of the lowest.", "Some polarisation reaches 1 per μm at 3.56 eV, and at 3.73 eV all of them do, a spread of 0.17 eV. By axis, it is first reached at 3.56 eV across c and 3.73 eV along c.", "Up to 11 eV, the mean ε₂, smoothed by 0.1 eV, has peaks of 4.7 at 5.3 eV and 6.1 at 6.2 eV.", "Spin–orbit coupling, which is left out, narrows the band gap by 0.07 eV, and may move the onsets by as much.", "The remaining notes are on the crystal's structure and ground state.", "The crystal lies 92 meV per atom above another structure of this formula, a measured one (COD 4310117) in space group Cmcm."]}, "run_times": {"this_property": ["HSE06 single point with band energies (4 atoms, 144 k-points, bands at 1 k-point): 10 s on 16 vCPUs (AMD EPYC).", "r²SCAN single point with independent-particle optics (4 atoms, 240 k-points, 39 bands, k·p interpolation between the k-points): 17 s on 4 vCPUs (AMD EPYC).", "r²SCAN single point with independent-particle optics (4 atoms, 240 k-points, 1 k-point for the optics, 14 empty bands): 9 s on 4 vCPUs (AMD EPYC).", "Together these used 4.4 vCPU-minutes."]}}